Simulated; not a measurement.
{"formula": "Cs3AgPb4", "space_group": "Pmmn", "property": "electric field gradients and quadrupole couplings", "method": {"name": "r²SCAN", "program": "dft", "known_error": "In our tests on 74 crystals, 83 quadrupole couplings of various elements lay typically 10% from the measured ones, and within 25% four times in five, though small ones can be far off."}, "notes": ["The gradients are for atoms at rest. Vzz is the tensor's principal value of largest size. A coupling is the size of eQVzz/h, for the isotope's tabulated quadrupole moment Q (Stone, IAEA, INDC(NDS)-0833, 2021). A site's number counts its element's sites in the structure's order.", "Spin–orbit coupling is left out, which can move the gradients at and beside Pb. In our tests it moved some heavy elements' by next to nothing, and Bi's in Bi₂Se₃ by over half.", "We haven't compared a gradient at Pb1 and Pb2 with measurement, so the known error doesn't cover it.", "The remaining notes are on the crystal's structure and ground state.", "In an intermetallic compound, boride, carbide or silicide of a transition metal, the gap in r²SCAN can be too wide as well as too narrow."], "values": {"sites": {"Cs1": {"Vzz_1e21_V_per_m2": 10.5, "asymmetry": 0.67, "Vzz_axis": "along b", "isotope": "133Cs", "quadrupole_coupling_size_MHz": 0.872, "highest_NQR_line_MHz": 0.178}, "Cs2": {"Vzz_1e21_V_per_m2": -6.07, "asymmetry": 0.32, "Vzz_axis": "along b (towards a neighbouring Ag)", "isotope": "133Cs", "quadrupole_coupling_size_MHz": 0.503, "highest_NQR_line_MHz": 0.107}, "Ag": {"Vzz_1e21_V_per_m2": -15.8, "asymmetry": 0.08}, "Pb1": {"Vzz_1e21_V_per_m2": 19.1, "asymmetry": 0.02}, "Pb2": {"Vzz_1e21_V_per_m2": 20.2, "asymmetry": 0.27}}}, "structure": {"origin_choice": 2, "cell": {"a": 7.511, "b": 14.072, "c": 6.986}, "sites": [["Cs", "2a", 0.25, 0.25, 0.0506], ["Cs", "4e", 0.25, 0.0047, 0.6716], ["Ag", "2b", 0.25, 0.75, 0.8133], ["Pb", "4e", 0.25, 0.6356, 0.1667], ["Pb", "4f", 0.5335, 0.25, 0.5395]], "relaxed_in": "r²SCAN", "starting_structure": "a calculated one from the Alexandria database"}, "ground_state": {"method": "r²SCAN", "program": "dft", "energy_above_hull_meV_per_atom": 0, "magnetic_order": "none"}, "run_times": {"this_property": ["r²SCAN single point with electric field gradients (16 atoms, 60 k-points): 48 s on 4 vCPUs (Intel Xeon)."]}}